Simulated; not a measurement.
{"film": "amorphous SiBCN with 8% H", "guest": "In", "method": "Plane-wave PAW DFT in our DFT code, at Γ, in fixed periodic cells with one added atom of the guest. Many starts were proposed by a learned potential, and r²SCAN found every structure here, with a cutoff of 330 eV, coarse grids and a held total spin. Energies are single points at those structures, with a free spin and the program's search for lower electronic states, in r²SCAN, r²SCAN+rVV10 and PBEsol at 570 eV, and in HSE06 and DD-PBE0 at 510 eV. (The cutoffs are smooth, and the program's warnings quote their upper ends, 10% higher.) Another method may prefer another site, spin or path than r²SCAN's. DD-PBE0 is PBE0 with 1/ε∞ of exact exchange, here 0.27. A full shell with a wide gap was tested for a magnetic state only in r²SCAN. There is no spin–orbit coupling, and no thermal or zero-point term. A cell's highest filled and lowest empty Kohn–Sham levels are given where they lie at the guest, shifted for its images, which can put them outside the gap.", "cells": "The film is modelled by 5 periodic cells, with no surface, which were chosen from 12 for a low energy and a wide gap. Each was built from chosen groups, with no dangling bond, by Wooten, Winer and Weaire's bond switching on our own rough springs, at a chosen 2.3 g/cm³, so its chemistry is assumed, and a deposited film has more defects. The learned potential PET-MAD-S 1.6 then relaxed each, with or without a brief anneal, and kept whichever of 20 or more local disturbances lowered it, and r²SCAN+rVV10 relaxed it to zero stress. This record uses 3 of them. Once relaxed, the first has a threefold Si, a twofold B and two threefold C, and the second a twofold N.", "check_against_measurements": "We found no measured energy of solution or charge level to check these against. Ten ions' bonds in silica, two silicate glasses and As₂Se₃ were a mean of 3.7% from those in X-ray absorption, and mostly too long, which missed our mark of 3%. The measured ions have compensating charges nearby, which these lack, and six are in a glass of another composition.", "known_errors": "Cells scatter by a median 0.14 eV, and in 10 trials another seed's first search moved the stablest energy by a mean of 0.15 eV (each about 6% of a typical one), and at worst by 0.65 eV. In cells four times as large, 9 energies at charge +1 moved by a mean of 0.02 eV (about 1%), 16 at +2 by 0.10 eV (2%), and 10 at higher charges by 0.25 eV (5%), and at worst by 0.53 eV. About a tenth of charged sites have a potential that is centred away from the guest, and can be further off. VASP's r²SCAN, at the same structures, differed from 21 energies of solution by a mean of 0.04 eV (1.5%). A search twice as hard found a site over 0.1 eV lower for 16 of 81 charges, and ended that much higher for 3. Real films have rarer and deeper sites, and other defects, than a few small cells do, and their density may differ.", "film_alone": {"atoms_in_a_cell": {"Si": 28, "B": 24, "N": 54, "C": 8, "H": 10}, "density_g_per_cm3": 2.4, "r²SCAN_permittivity_at_Γ_as_a_median_of_three_cells": {"static": 6.78, "optical": 3.76}, "gap_at_Γ_eV": {"r²SCAN": 2.57, "r²SCAN+rVV10": 2.55, "PBEsol": 2.1, "HSE06": 3.32, "DD-PBE0": 4.23}, "flaws_summed_over_these_cells": {"Si with 3 bonds": 1, "Si with 5 bonds": 1, "B with 2 bonds": 1, "N with 4 bonds": 4, "C with 3 bonds": 2, "N with 2 bonds": 1, "B with 4 bonds": 2}}, "definitions": "An energy of solution is that of moving one atom from its own crystal (tetragonal In, relaxed in each semilocal method on a dense mesh), or from the vacuum, to the lowest site found in a cell. Any electrons go to or from the middle of that method's gap. A real contact sets another Fermi level, and each eV higher adds the charge × 1 eV, so a negative energy needn't mean that the metal dissolves. A charge is the whole cell's, and needn't be the guest's oxidation state. Its images are corrected by Kumagai and Oba's scheme. Charges from 0 to +3 were tried. A learned potential relaxed over 100 starts in a cell, in its voids and its bonds, and at each charge r²SCAN relaxed the lowest few and some others. The guest replaces no atom, so a slow reaction with the film could end lower. A charge has values only if r²SCAN leaves no loose electron, hole or spin in the film in at least half of the cells, though the film's own bonds may take up or give a pair of electrons. A level under 0 or over the gap lies in a band. Two of the film's atoms count as bonded up to 0.33 Å over their covalent radii's sum, unless both are Si, Ge, B or P and they share two or more N, O or C neighbours. A bond is listed as broken or made only if their distance also changes by over 0.5 Å, and a metal's contacts with metals, Si or Ge aren't listed.", "stablest_charge_at_mid-gap": {"r²SCAN": "+1", "r²SCAN+rVV10": "+1", "PBEsol": "+1", "HSE06": "+1", "DD-PBE0": "+1"}, "its_mean_energy_of_solution_eV": {"from_its_crystal": {"r²SCAN": 0.44, "r²SCAN+rVV10": 0.28, "PBEsol": 0.5}, "from_the_free_atom": {"r²SCAN": -1.96, "r²SCAN+rVV10": -2.36, "PBEsol": -2.23, "HSE06": -1.92, "DD-PBE0": -1.93}}, "references'_moments_μB": {"the_free_atom": 1.0}, "mean_charge_levels_over_the_valence_edge_eV": {"r²SCAN": {"+3/+1": 0.25}, "r²SCAN+rVV10": {"+3/+1": 0.25}, "PBEsol": {"+3/+1": 0.14}, "HSE06": {"+3/+1": 0.79}, "DD-PBE0": {"+3/+1": 1.25}}, "methods_agree_on": {"the_stablest_charge": true, "the_sign_from_its_crystal": true, "the_sign_from_the_free_atom": true}, "by_charge": {"+1": {"mean_from_its_crystal_eV": {"r²SCAN": 0.44, "r²SCAN+rVV10": 0.28, "PBEsol": 0.5}, "mean_from_the_free_atom_eV": {"r²SCAN": -1.96, "r²SCAN+rVV10": -2.36, "PBEsol": -2.23, "HSE06": -1.92, "DD-PBE0": -1.93}, "r²SCAN_lowest_sites": {"cell 1": {"from_its_crystal_eV": 0.48, "charge_correction_in_that_eV": 0.2, "film's_bonds_changed": {"made": {"B–N": 1}}, "neighbours_Å": "N 2.45, C 2.70", "guest's_Bader_charge_e": 0.73, "cell's_moment_μB": 0, "atoms_within_3.6_Å_of_the_guest_xyz": "N 2.14 1.10 -0.48; C 1.55 0.67 2.10; B 2.43 1.09 0.98; H -2.26 1.63 1.42; N 1.02 -2.34 1.82; H 0.08 -2.71 1.76; Si 1.15 -0.95 2.89; N -3.25 0.24 -0.87; N 0.43 2.72 -2.01; Si 1.97 2.71 -1.24"}, "cell 2": {"from_its_crystal_eV": 0.5, "charge_correction_in_that_eV": 0.16, "film's_bonds_changed": {"broken": {"Si–N": 1, "B–C": 1, "B–N": 2}, "made": {"Si–N": 1, "B–N": 3}}, "neighbours_Å": "N 2.50", "guest's_Bader_charge_e": 0.76, "cell's_moment_μB": 0, "atoms_within_3.6_Å_of_the_guest_xyz": "N -1.65 -0.81 -1.69; N -2.43 1.29 -0.71; N 1.07 -0.01 -2.95; H 1.45 -2.71 -0.75; N -0.19 0.73 3.09; B -2.76 0.20 -1.62; N -0.44 3.10 -0.95; Si -0.63 -0.56 -3.18; B 0.60 1.32 -3.03; Si -1.60 2.28 -1.91; N -0.80 1.32 -3.02; H -1.20 0.63 3.16; N 0.49 -2.23 2.71; B -2.43 -2.06 -1.64"}, "cell 3": {"from_its_crystal_eV": 0.33, "charge_correction_in_that_eV": 0.22, "film's_bonds_changed": {"broken": {"B–N": 1}}, "neighbours_Å": "N 2.31, N 2.67", "guest's_Bader_charge_e": 0.72, "cell's_moment_μB": 0, "atoms_within_3.6_Å_of_the_guest_xyz": "N -1.59 -1.27 1.09; N -1.61 2.09 0.39; B -0.98 -2.56 1.19; H 1.47 0.51 2.72; H -1.19 -2.80 -0.84; H 0.74 3.13 -0.73; N -0.87 -3.32 -0.03; Si -2.91 1.80 -0.83; Si -3.16 -0.83 1.44; B -0.95 3.43 0.52"}}}, "+3": {"mean_from_its_crystal_eV": {"r²SCAN+rVV10": 2.33, "PBEsol": 2.31}, "mean_from_the_free_atom_eV": {"r²SCAN+rVV10": -0.32, "PBEsol": -0.41, "HSE06": -0.17, "DD-PBE0": -0.21}, "r²SCAN_lowest_sites": {"cell 1": {"charge_correction_in_that_eV": 1.91, "film's_bonds_changed": {"broken": {"Si–N": 1, "B–C": 1}, "made": {"Si–N": 1, "B–N": 1}}, "neighbours_Å": "N 2.05, C 2.22, N 2.27, N 2.42", "guest's_Bader_charge_e": 1.6, "cell's_moment_μB": 0, "atoms_within_3.6_Å_of_the_guest_xyz": "N -1.22 -1.17 1.16; C 0.91 1.78 -0.97; N -0.75 -1.64 -1.38; N 1.95 -1.36 0.42; B 1.44 2.28 0.46; Si -2.00 -1.90 -0.09; H 1.92 -1.94 -0.42; B 1.84 0.87 -1.92; N 2.13 1.26 1.30; Si 2.97 0.09 0.36; B -2.03 -1.34 -2.12; N -2.93 -0.78 -1.19; N 3.07 0.45 -1.31; Si -1.85 -1.31 2.72"}, "cell 2": {"from_its_crystal_eV": 2.26, "charge_correction_in_that_eV": 1.25, "film's_bonds_changed": {"broken": {"B–C": 1, "B–N": 2}, "made": {"Si–N": 1, "B–N": 2, "C–N": 1}}, "neighbours_Å": "N 2.50", "guest's_Bader_charge_e": 0.78, "cell's_moment_μB": 0, "atoms_within_3.6_Å_of_the_guest_xyz": "N -1.62 -0.82 -1.72; N -2.40 1.32 -0.77; N -0.19 0.70 3.11; B -2.73 0.21 -1.67; N 1.11 0.00 -3.04; H 1.62 -2.75 -0.72; Si -0.57 -0.58 -3.18; N -0.77 1.32 -3.04; Si -1.57 2.30 -1.97; N -0.46 3.24 -1.02; B 0.64 1.34 -3.10; H -1.19 0.59 3.22; B -2.37 -2.09 -1.65; N 0.54 -2.27 2.74"}, "cell 3": {"from_its_crystal_eV": 1.23, "charge_correction_in_that_eV": 1.61, "film's_bonds_changed": {"broken": {"B–C": 1, "B–N": 1}, "made": {"Si–N": 1, "B–N": 1, "C–N": 1}}, "neighbours_Å": "N 2.64", "guest's_Bader_charge_e": 0.8, "cell's_moment_μB": 0, "atoms_within_3.6_Å_of_the_guest_xyz": "N 1.37 0.74 -2.13; N 2.75 0.59 -0.10; H -1.60 1.13 -2.20; B 2.63 0.23 -1.51; H -1.87 2.50 -0.01; N 2.27 -0.92 2.17; B 1.20 2.22 -2.10; N 0.04 2.97 -1.51; B 2.17 -2.79 -0.13; Si 3.38 -0.65 0.94; N -2.22 1.93 -2.06"}}}}, "charges_with_no_value": {"0": "In r²SCAN much of the spin lies in the film, away from the guest, in most or all of the cells.", "+2": "In r²SCAN a hole lies in the film, or in a new bond between its anions, in most or all of the cells."}, "doubts": ["Some of these results are doubtful; see the notes after them."], "notes_on_the_results": {"doubts": ["At charge +1 in cell 1, the guest binds to or undoes a flaw of the cell's own (B with 2 bonds, C with 3 bonds), which may hold some of the charge, and may be rarer in a real film.", "At charge +1 in cell 1, the film ends 0.05 eV lower in r²SCAN once the guest is taken out again, and that gain isn't counted.", "At charge +1 in cell 2, the guest binds to or undoes a flaw of the cell's own (N with 2 bonds), which may hold some of the charge, and may be rarer in a real film.", "At charge +1 in cell 2, the film ends 1.60 eV lower in r²SCAN once the guest is taken out again, and that gain isn't counted.", "At charge +1 in cell 3, the guest binds to or undoes a flaw of the cell's own (B with 4 bonds), which may hold some of the charge, and may be rarer in a real film.", "At charge +1, the cells' sites rank quite differently in PBEsol than in r²SCAN, so the mean there is probably too high, and its levels unsure.", "At charge +3 in cell 2, the guest binds to or undoes a flaw of the cell's own (N with 2 bonds), which may hold some of the charge, and may be rarer in a real film.", "At charge +3 in cell 2, the film ends 1.73 eV lower in r²SCAN once the guest is taken out again, and that gain isn't counted."]}, "run_times": ["the guest's starting places, by geometry alone, 3 runs: 13 to 14 s each on 4 vCPUs (AMD EPYC).", "relaxations with a learned potential, and not DFT, 24 runs (125 atoms): 5 to 33 s each on one shared H100.", "relaxations at each charge, in r²SCAN at the searches' cutoff, in our DFT code, 3 runs (125 atoms): 819 to 2,111 s each on 8 vCPUs (AMD EPYC, Intel Xeon).", "single points in r²SCAN, then r²SCAN+rVV10, then PBEsol, with the search for lower states, in our DFT code, 12 runs (124 to 125 atoms): 41 to 336 s each on 8 vCPUs (AMD EPYC, Intel Xeon).", "single points in HSE06, then DD-PBE0, with the search for lower states, in our DFT code, 3 runs (124 atoms): 13 to 15 s each on one H200.", "relaxations of the film with the guest taken out, in r²SCAN at the searches' cutoff, in our DFT code, 6 runs (124 atoms): 82 to 594 s each on 4 vCPUs (AMD EPYC 9755, Intel Xeon).", "single points in r²SCAN, with the search for lower states, in our DFT code, 6 runs (124 atoms): 43 to 159 s each on 8 vCPUs (AMD EPYC, AMD EPYC 9755, Intel Xeon).", "single points in HSE06, then DD-PBE0, with the search for lower states, in our DFT code, 9 runs (125 atoms): 130 to 700 s each on 16 vCPUs (Intel Xeon).", "relaxations at each charge, in r²SCAN at the searches' cutoff, in our DFT code (125 atoms): 606 s on 4 vCPUs (Intel Xeon).", "the free atom in r²SCAN, in our DFT code (1 atoms): 252 s on 8 vCPUs (AMD EPYC).", "the free atom in r²SCAN+rVV10, in our DFT code (1 atoms): 210 s on 8 vCPUs (AMD EPYC).", "the free atom in PBEsol, in our DFT code (1 atoms): 164 s on 8 vCPUs (AMD EPYC).", "the free atom in HSE06, in our DFT code (1 atoms): 143 s on 8 vCPUs (AMD EPYC).", "the free atom in DD-PBE0, in our DFT code (1 atoms): 972 s on 8 vCPUs (Intel Xeon).", "the guest's own crystal, relaxed in r²SCAN, in our DFT code (1 atoms): 46 s on 8 vCPUs (AMD EPYC).", "the guest's own crystal, relaxed in r²SCAN+rVV10, in our DFT code (1 atoms): 32 s on 8 vCPUs (AMD EPYC).", "the guest's own crystal, relaxed in PBEsol, in our DFT code (1 atoms): 26 s on 8 vCPUs (AMD EPYC)."]}